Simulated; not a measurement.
{"formula": "AgAu2Sn8", "space_group": "C2/m", "property": "electric field gradients and quadrupole couplings", "method": {"name": "r²SCAN", "program": "dft", "known_error": "These runs use's own PAW data, which differ from the ground state's."}, "notes": ["The gradients are for atoms at rest. Vzz is the tensor's principal value of largest size. A coupling is the size of eQVzz/h, for the isotope's tabulated quadrupole moment Q (Stone, IAEA, INDC(NDS)-0833, 2021). A site's number counts its element's sites in the structure's order.", "Spin–orbit coupling is left out, which can move the gradients at and beside Au and Sn. In our tests it moved some heavy elements' by next to nothing, and Bi's in Bi₂Se₃ by over half.", "The remaining notes are on the crystal's structure and ground state.", "r²SCAN puts grey tin, the reference for Sn, about 0.1 eV per atom too far below white tin, the metal (against the real difference in Mehl et al., arXiv:2010.07168). So a metal's formation energy can be about 0.1 eV too high for each Sn atom, as our fit to measured intermetallics also finds, with a wide scatter. That changes its energy above the hull only where elemental Sn is a competing phase."], "caution": "Some of these results are doubtful; see the notes after them.", "structure": {"cell": {"a": 19.546, "b": 4.213, "c": 6.748, "beta": 97.66}, "sites": [["Ag", "2a", 0, 0, 0], ["Au", "4i", 0.3274, 0, 0.3366], ["Sn", "4i", 0.0918, 0, 0.4219], ["Sn", "4i", 0.1472, 0, 0.9749], ["Sn", "4i", 0.2757, 0, 0.7104], ["Sn", "4i", 0.467, 0, 0.2663]], "relaxed_in": "r²SCAN", "starting_structure": "a calculated one from the Alexandria database"}, "values": {"sites": {"Ag": {"Vzz_1e21_V_per_m2": -4.37, "asymmetry": 0.37}, "Au": {"Vzz_1e21_V_per_m2": -7.54, "asymmetry": 0.86, "Vzz_axis": "at 16° to its shortest bond (to Sn)", "isotope": "197Au", "quadrupole_coupling_size_MHz": 99.7, "highest_NQR_line_MHz": 55.7}, "Sn1": {"Vzz_1e21_V_per_m2": -4.59, "asymmetry": 0.66}, "Sn2": {"Vzz_1e21_V_per_m2": -5.33, "asymmetry": 0.62}, "Sn3": {"Vzz_1e21_V_per_m2": 2.05, "asymmetry": 0.27}, "Sn4": {"Vzz_1e21_V_per_m2": 5.13, "asymmetry": 0.24}}}, "ground_state": {"method": "r²SCAN", "program": "dft", "energy_above_hull_meV_per_atom": 135, "magnetic_order": "none"}, "notes_on_the_results": {"notes": ["By Löwdin's projections in the DFT code, Au's d orbitals hold 9.60 electrons, and dxy + dx²−y² − (dxz + dyz)/2 − dz² is +0.04, with z along the axis of Vzz. These counts move charge from anions to cations, so they compare only between sites with like neighbours, and to about 0.03 electron. A positive imbalance makes Vzz more positive, but uneven p orbitals, which aren't counted, often outweigh it.", "The gradient at Au is less sure than the known error says. Those of linear gold(I) were 11 to 38% too small, and those of square-planar gold(III) up to 1.9 mm/s off, most of all where the measured one is near zero.", "At Ag, Sn1, Sn2, Sn3 and Sn4, a coarser mesh of k-points may change the gradient by up to a quarter, or by 0.04 × 10²¹ V/m² where it is small.", "Where the asymmetry is near 1, Vzz's sign and axis say little."]}, "run_times": {"this_property": ["r²SCAN single point with electric field gradients (11 atoms, 750 k-points): 36 s on 16 vCPUs (Intel Xeon).", "r²SCAN single point with electric field gradients on a coarser k-mesh as a check (11 atoms, 336 k-points): 65 s on 4 vCPUs (Intel Xeon).", "r²SCAN single point (11 atoms, 336 k-points): 14 s on 16 vCPUs (AMD EPYC).", "Together these used 18 vCPU-minutes."]}}